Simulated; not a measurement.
{"formula": "Ni5Ir3", "space_group": "Cmmm", "property": "orbital make-up of the electronic states", "method": {"name": "r²SCAN, with Löwdin's projections of the states", "program": "our DFT code", "known_error": "In our tests on 61 crystals, our DFT code and VASP agreed within 0.05 eV on a centre and 1 point on a share nine times in ten, but another choice of orbitals often changes a share by 10 to 60% of itself, and typically moves a centre by 0.1 eV, or by 0.3 for an early metal's d and 0.7 for a metal's p."}, "notes": ["Our DFT code projects the states on free atoms' orbitals, made orthogonal by Löwdin's method, and our own script averages over energy, so counts and shares are approximate.", "A shell's centre is the mean energy of the middle 80% of its filled states, over all its element's atoms, and its marks are the means around their 10% and 90% points. Its count includes its share of the bonds, so a formally empty shell has one too.", "Energies are from the Fermi level, and states are counted down to −12 eV. A shell may have gaps between its marks, so its centre is a mean and needn't be a level. Weight in a distant band can pull a mark far out, and the centre too.", "Densities of states are of both spins, and are converged to about 5%, except beside narrow peaks and in dips. Those at the Fermi level are averaged over about 0.1 eV, so beside a steep edge they take in its tail.", "The rest of the states lies in shells that aren't named, such as most elements' outer s, or in no orbital, as between the atoms. Most metals' empty p shells aren't projected on, so their neighbours' counts and shares take in part of that weight.", "These states are calculated without spin–orbit coupling, which would split Ir 5d.", "The remaining notes are on the crystal's structure and ground state.", "r²SCAN can give a metal moments that are too large, or that the real one lacks, and can choose the wrong order."], "structure": {"cell": {"a": 7.12, "b": 7.333, "c": 3.677}, "sites": [["Ni", "2a", 0, 0, 0], ["Ni", "4e", 0.25, 0.25, 0], ["Ni", "4h", 0.2461, 0, 0.5], ["Ir", "2b", 0.5, 0, 0], ["Ir", "4j", 0, 0.2466, 0.5]], "relaxed_in": "r²SCAN", "starting_structure": "a calculated one from the Alexandria database"}, "values": {"filled_shells": {"Ni 3d": {"electrons_per_atom": 8.8, "centre_eV": -2.13, "lower_mark_eV": -4.4, "upper_mark_eV": -0.5}, "Ir 5d": {"electrons_per_atom": 8.0, "centre_eV": -3.69, "lower_mark_eV": -6.1, "upper_mark_eV": -0.7}}, "states_at_the_fermi_level_per_eV_per_atom": 1.3, "mean_states_per_eV_per_atom_in_ranges_from_the_fermi_level": {"−1.5 to 0 eV": 1.66, "−0.3 to 0 eV": 1.45, "0 to 0.3 eV": 1.14, "0 to 1.5 eV": 0.81}, "shares_at_the_fermi_level_percent": {"Ni 3d": 57, "Ir 5d": 38, "the rest": 5}, "states_at_the_fermi_level_per_eV_per_atom_of_its_element": {"Ni 3d": 1.18, "Ir 5d": 1.32}}, "ground_state": {"method": "r²SCAN", "program": "our DFT code", "energy_above_hull_meV_per_atom": 67, "magnetic_order": "ferromagnetic"}, "notes_on_the_results": {"notes": ["Within 1.5 eV of the Fermi level the density of states, per eV and atom and averaged over about 0.1 eV, is highest (1.91) at −1.25 eV. Within 1.5 eV of the Fermi level it is lowest (0.31) at the upper end of that range."]}, "run_times": {"this_property": ["Our DFT code, r²SCAN single point with density of states (8 atoms, 490 k-points, 3,042-point k-mesh for the density of states, spin-polarised): 58 s on 16 vCPUs (AMD EPYC)."]}}